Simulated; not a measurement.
{"material": "amorphous SiO₂/largely crystalline HfO₂ with an oxide layer of 50% Ce and 50% Sr", "family": "dipole layers between amorphous silica and largely crystalline hafnia", "design": {"dopant": "Sr", "codopant": "Ce", "share": 50}, "added_cations_1e14_per_cm2": {"Ce": 3.63, "Sr": 3.63}, "method": "Learned potentials made this structure. NEP89 quenched the two films, and PET-MAD relaxed them, and then, with every mass set to 25 u, melted the middle of the stack at 5000 K, held it at 3200 K for 4.5 ps, cooled it to 1400 K in 9 ps and then to 100 K, and relaxed it. r²SCAN at 500 eV (PAW, Γ point, dipole correction) then relaxed it for up to 12 steps, towards 0.12 eV/Å. Atoms tagged 0 stayed where the potentials put them, and those tagged 2 moved as one body. The undoped stacks' and crystalline oxides' values were calculated beforehand in the DFT code, with the same PAW files. A threshold shift is the vacuum step of a blank, which is the same stack with a layer of HfO₂, less this stack's.", "check_against_measurements": "This method missed its check: for six elements, differences between mean shifts were 0.32 V off, where 0.25 was allowed and predicting no change gives 0.44. That supports a large change's direction, and not its size. The other quantities are unchecked. No measured shift was compared for Ce. Measured with Sr alone, in other stacks: the most negative of five caps of unknown dose (Kirsch et al., Applied Physics Letters, 2008), whose shifts were 0.25 to 0.6 V in size (Sivasubramani et al., VLSI Symposium 2007).", "limits": "There is no silicon channel, gate metal or fixed charge, and the layer was put at the interface by hand. The potentials have no explicit long-range electrostatics. PET-MAD's energies favour large dipoles more than r²SCAN's do, so it probably exaggerates differences between layers. The slab's free faces can set its gap. The melt's height is fixed by an assumed volume for each oxide, which the added thickness mostly repeats.", "note": "This is one small glass. Its step scatters from glass to glass by 0.6 to 1.2 V, depending on the layer, so only the mean of many is a prediction. A state's shares are as the DFT code divides it among the atoms, and another division would give other shares.", "zero_of_the_shifts": "The blank only adds HfO₂ to HfO₂, which should shift nothing, yet its vacuum step lies 0.26 ± 0.05 V from that of the stack with no layer, for an unknown cause. So the zero of these shifts is unsure by about that much, and those from the blank were mostly more negative than the measured ones.", "threshold_shift_of_all_cells_V": {"mean": -0.709, "standard_error": 0.071, "cells": 123, "mean_from_the_stack_with_no_layer": -0.44}, "r2SCAN": {"vacuum_step_hafnia_less_silica_eV": -0.676, "slab_gap_eV": 1.263, "highest_filled_state_shares": {"O": 0.93, "Si": 0.05, "Hf": 0.0, "Sr": 0.02, "Ce": 0.0}, "lowest_empty_state_shares": {"O": 0.04, "Si": 0.0, "Hf": 0.0, "Sr": 0.0, "Ce": 0.96}, "threshold_shift_V": -0.331, "largest_force_left_eV_per_angstrom": 1.037, "dopants": {"Ce": {"effective_coordination_number": 5.32, "oxygen_bond_angstrom": 2.263, "share_of_its_oxygens_on_Si": 0.57, "share_of_its_oxygens_on_Hf": 0.52}, "Sr": {"effective_coordination_number": 4.86, "oxygen_bond_angstrom": 2.541, "share_of_its_oxygens_on_Si": 0.67, "share_of_its_oxygens_on_Hf": 0.33}}, "Si_O_Si_bridges": 38, "oxygens_on_one_Si": 20, "O_O_bonds": 0}, "structure_from_the_learned_potentials": {"cell_angstrom": [10.5, 10.5, 29.0], "elements": "O Si O Si O O O O O O Si O Si O O O O Si O Si O O O Si O O Si O O O O Si Si Si O O Si O Si O O O O O O O Si Si Si O Si O Si Si O Si O O O O Si O Si Si O O O O O O Si O O Hf O O Hf Hf Hf Hf O Hf O O Hf O Hf Hf Hf Hf O Hf O O O Hf O O Hf Hf O O O O O O O O O O O Hf Hf O O O O O Hf O Hf Hf O Hf Hf O O O Hf O O O O O O O Hf O O O O O O O Sr O Ce Ce O O O O O O O Ce O Ce O Sr Sr O Sr O", "tags": "01110011101001001010010001100110000011100011000111010000011110111111101121121222211212222111122112211222212212121121222121121112222112111112121111111111111111111111", "positions_angstrom": [[3.092, 1.121, 7.402], [1.69, 10.222, 11.131], [5.363, 5.682, 9.554], [9.218, 6.672, 11.51], [2.183, 6.984, 5.61], [3.866, 6.94, 7.651], [1.746, 2.316, 9.29], [0.075, 6.662, 10.528], [7.255, 9.087, 9.346], [9.058, 6.115, 8.32], [3.816, 9.238, 13.008], [5.565, 9.463, 7.243], [1.804, 0.98, 8.367], [2.792, 9.196, 11.715], [3.583, 2.873, 5.587], [0.832, 9.074, 6.249], [6.598, 4.6, 11.595], [8.568, 6.41, 6.809], [1.701, 10.231, 9.438], [7.041, 9.083, 7.805], [3.903, 4.361, 7.884], [3.257, 10.243, 14.115], [1.005, 6.893, 7.922], [4.42, 4.039, 6.37], [9.868, 6.897, 5.92], [8.262, 2.854, 12.792], [6.317, 0.501, 12.795], [9.535, 0.22, 5.241], [8.294, 2.97, 7.87], [10.206, 2.067, 11.068], [5.566, 1.907, 12.727], [8.001, 0.454, 5.773], [0.483, 0.132, 5.975], [3.167, 1.306, 5.796], [6.786, 10.088, 5.036], [8.024, 4.979, 6.186], [6.355, 6.054, 10.822], [0.33, 6.961, 19.173], [1.02, 5.475, 19.128], [7.524, 7.674, 7.051], [7.779, 2.079, 5.595], [0.487, 0.898, 7.422], [9.067, 7.669, 12.746], [4.398, 2.061, 15.236], [7.997, 10.326, 7.303], [5.934, 3.531, 6.577], [3.774, 6.914, 6.006], [9.135, 4.378, 8.768], [1.252, 2.472, 10.882], [6.136, 6.152, 14.146], [7.532, 3.424, 6.519], [5.42, 6.953, 11.742], [3.947, 5.738, 8.758], [5.308, 9.598, 5.646], [4.627, 8.132, 5.295], [0.841, 7.464, 6.398], [4.285, 0.281, 5.229], [7.207, 0.268, 14.192], [7.835, 6.644, 10.589], [0.166, 10.021, 11.636], [8.163, 4.041, 11.747], [4.343, 5.45, 5.542], [0.949, 5.993, 9.284], [0.26, 1.548, 15.818], [0.262, 4.501, 8.937], [1.812, 3.77, 11.599], [2.186, 1.24, 11.54], [2.567, 5.797, 9.649], [5.506, 5.78, 16.868], [1.712, 0.873, 5.164], [4.853, 6.445, 13.189], [5.305, 9.738, 12.57], [3.743, 3.097, 21.958], [5.017, 7.74, 17.073], [10.379, 2.202, 17.281], [8.943, 8.344, 23.912], [1.45, 1.222, 18.534], [10.24, 3.093, 23.54], [2.329, 8.345, 22.44], [4.992, 3.093, 23.542], [6.464, 10.093, 22.15], [3.677, 0.293, 15.987], [5.28, 0.869, 19.655], [8.992, 6.592, 21.955], [9.127, 10.251, 19.672], [8.943, 1.346, 23.912], [10.24, 6.592, 23.54], [10.241, 10.092, 23.541], [7.577, 1.343, 22.437], [3.885, 6.778, 19.858], [9.57, 0.574, 15.265], [3.466, 4.47, 17.718], [5.431, 3.211, 17.521], [8.992, 10.092, 21.955], [3.694, 8.346, 23.916], [7.751, 9.97, 15.995], [3.412, 4.49, 15.755], [3.694, 4.85, 23.916], [2.328, 4.846, 22.441], [6.623, 4.79, 18.243], [2.618, 2.779, 18.153], [0.884, 4.843, 23.963], [3.694, 1.346, 23.915], [8.944, 4.845, 23.913], [1.215, 6.595, 22.152], [9.134, 8.49, 15.712], [8.994, 3.093, 21.954], [6.137, 8.342, 23.96], [7.788, 1.352, 20.264], [6.465, 3.093, 22.152], [3.241, 6.659, 17.954], [4.991, 10.092, 23.542], [9.027, 2.994, 19.925], [8.241, 8.392, 20.147], [6.136, 1.343, 23.963], [1.617, 0.743, 16.196], [1.214, 3.093, 22.153], [1.215, 10.095, 22.152], [7.578, 4.843, 22.437], [2.692, 8.364, 20.354], [2.327, 1.344, 22.441], [8.937, 6.554, 19.775], [10.336, 1.542, 19.88], [7.577, 8.344, 22.437], [3.813, 10.098, 19.844], [10.242, 4.616, 19.675], [5.73, 0.28, 16.767], [3.743, 10.094, 21.957], [4.991, 6.592, 23.541], [6.464, 6.593, 22.15], [3.743, 6.596, 21.956], [0.29, 2.803, 14.79], [6.634, 8.294, 15.973], [0.886, 8.344, 23.964], [8.03, 0.113, 17.944], [1.262, 5.032, 17.595], [6.413, 1.463, 18.264], [4.976, 5.124, 19.357], [7.89, 3.105, 18.254], [0.886, 1.342, 23.964], [7.626, 0.419, 11.754], [6.136, 4.842, 23.962], [5.051, 8.291, 19.047], [0.205, 9.905, 18.578], [1.626, 4.694, 13.857], [2.429, 1.008, 20.316], [9.341, 0.996, 12.956], [9.6, 4.293, 16.563], [9.183, 5.199, 12.283], [8.476, 3.918, 10.143], [8.261, 6.049, 17.954], [10.133, 5.77, 15.21], [3.637, 8.729, 16.185], [7.702, 4.895, 20.267], [3.874, 7.686, 13.573], [8.229, 6.883, 14.767], [4.088, 5.006, 13.13], [5.331, 3.811, 15.045], [2.997, 10.386, 18.044], [1.294, 8.278, 17.186], [8.962, 0.158, 9.685], [7.691, 4.422, 15.784], [4.236, 3.224, 11.384], [2.321, 5.253, 20.076]]}, "structure_after_r2SCAN": {"cell_angstrom": [10.5, 10.5, 29.0], "elements": "O Si O Si O O O O O O Si O Si O O O O Si O Si O O O Si O O Si O O O O Si Si Si O O Si O Si O O O O O O O Si Si Si O Si O Si Si O Si O O O O Si O Si Si O O O O O O Si O O Hf O O Hf Hf Hf Hf O Hf O O Hf O Hf Hf Hf Hf O Hf O O O Hf O O Hf Hf O O O O O O O O O O O Hf Hf O O O O O Hf O Hf Hf O Hf Hf O O O Hf O O O O O O O Hf O O O O O O O Sr O Ce Ce O O O O O O O Ce O Ce O Sr Sr O Sr O", "tags": "01110011101001001010010001100110000011100011000111010000011110111111101121121222211212222111122112211222212212121121222121121112222112111112121111111111111111111111", "positions_angstrom": [[3.092, 1.121, 7.402], [1.91, 10.342, 11.126], [5.385, 5.684, 9.516], [9.2, 6.677, 11.462], [2.183, 6.984, 5.61], [3.866, 6.94, 7.651], [1.742, 2.36, 9.208], [0.072, 6.678, 10.501], [7.309, 9.054, 9.337], [9.058, 6.115, 8.32], [4.088, 9.461, 12.944], [5.565, 9.463, 7.243], [1.804, 0.98, 8.367], [3.186, 9.47, 11.575], [3.583, 2.873, 5.587], [0.832, 9.074, 6.249], [6.583, 4.673, 11.711], [8.568, 6.41, 6.809], [1.735, 10.263, 9.453], [7.041, 9.083, 7.805], [3.903, 4.361, 7.884], [3.66, 10.709, 13.862], [1.005, 6.893, 7.922], [4.42, 4.039, 6.37], [9.868, 6.897, 5.92], [8.313, 2.828, 12.687], [6.656, 0.298, 12.524], [9.535, 0.22, 5.241], [8.294, 2.97, 7.87], [10.287, 2.029, 10.946], [5.85, 1.474, 11.944], [8.001, 0.454, 5.773], [0.483, 0.132, 5.975], [3.167, 1.306, 5.796], [6.786, 10.088, 5.036], [8.024, 4.979, 6.186], [6.31, 6.061, 10.812], [0.46, 7.613, 19.068], [1.141, 6.129, 19.04], [7.524, 7.674, 7.051], [7.779, 2.079, 5.595], [0.487, 0.898, 7.422], [9.115, 7.744, 12.644], [4.557, 2.689, 14.672], [7.997, 10.326, 7.303], [5.934, 3.531, 6.577], [3.774, 6.914, 6.006], [9.111, 4.376, 8.757], [1.298, 2.586, 10.781], [6.145, 6.641, 14.089], [7.532, 3.424, 6.519], [5.334, 7.04, 11.611], [3.947, 5.738, 8.758], [5.308, 9.598, 5.646], [4.627, 8.132, 5.295], [0.841, 7.464, 6.398], [4.285, 0.281, 5.229], [7.418, 0.491, 13.996], [7.8, 6.648, 10.592], [0.474, 10.015, 11.769], [8.146, 4.077, 11.736], [4.343, 5.45, 5.542], [0.95, 5.979, 9.271], [0.442, 2.204, 15.712], [0.244, 4.494, 8.941], [1.747, 3.886, 11.569], [2.28, 1.403, 11.481], [2.559, 5.814, 9.639], [5.67, 6.389, 16.804], [1.712, 0.873, 5.164], [4.846, 6.748, 13.125], [5.705, 9.478, 12.707], [3.877, 3.742, 21.85], [5.133, 8.344, 16.991], [10.579, 2.77, 17.21], [9.077, 8.988, 23.805], [1.594, 1.834, 18.471], [10.374, 3.737, 23.433], [2.463, 8.989, 22.332], [5.126, 3.737, 23.434], [6.598, 10.737, 22.043], [3.901, 0.957, 15.714], [5.439, 1.459, 19.475], [9.126, 7.236, 21.847], [9.266, 10.884, 19.572], [9.077, 1.99, 23.805], [10.374, 7.236, 23.433], [10.375, 10.736, 23.434], [7.711, 1.987, 22.329], [4.038, 7.453, 19.78], [9.721, 1.255, 15.183], [3.584, 5.097, 17.743], [5.562, 3.846, 17.44], [9.126, 10.736, 21.848], [3.828, 8.99, 23.808], [7.932, 10.531, 15.897], [3.537, 5.082, 15.788], [3.828, 5.494, 23.809], [2.462, 5.49, 22.333], [6.784, 5.43, 18.211], [2.722, 3.42, 18.122], [1.018, 5.487, 23.855], [3.828, 1.99, 23.807], [9.077, 5.489, 23.806], [1.349, 7.239, 22.044], [9.299, 9.111, 15.478], [9.128, 3.738, 21.846], [6.271, 8.986, 23.853], [7.92, 2.003, 20.134], [6.599, 3.737, 22.044], [3.406, 7.317, 17.859], [5.125, 10.736, 23.434], [9.179, 3.62, 19.834], [8.374, 9.036, 20.044], [6.27, 1.987, 23.856], [1.844, 1.41, 15.851], [1.348, 3.738, 22.046], [1.349, 10.739, 22.045], [7.712, 5.487, 22.329], [2.824, 9.014, 20.235], [2.461, 1.989, 22.333], [9.074, 7.209, 19.678], [10.475, 2.164, 19.806], [7.711, 8.988, 22.33], [3.944, 10.739, 19.717], [10.38, 5.262, 19.594], [5.921, 1.069, 16.517], [3.877, 10.738, 21.849], [5.125, 7.236, 23.433], [6.598, 7.237, 22.042], [3.877, 7.24, 21.849], [0.445, 3.556, 14.824], [6.827, 8.871, 16.02], [1.019, 8.988, 23.857], [8.17, 0.713, 17.847], [1.4, 5.679, 17.517], [6.605, 2.092, 18.139], [5.123, 5.786, 19.298], [8.062, 3.754, 18.127], [1.019, 1.987, 23.857], [8.068, 0.071, 11.7], [6.27, 5.486, 23.855], [5.19, 8.947, 18.939], [0.344, 10.526, 18.472], [1.632, 5.294, 13.626], [2.573, 1.639, 20.216], [9.567, 1.053, 12.843], [9.821, 4.888, 16.479], [9.2, 5.225, 12.253], [8.417, 3.979, 10.131], [8.37, 6.714, 17.879], [10.274, 6.398, 15.144], [3.848, 9.42, 16.054], [7.84, 5.523, 20.159], [3.803, 7.935, 13.538], [8.304, 7.39, 14.726], [4.13, 5.296, 13.206], [5.473, 4.535, 15.134], [3.132, 11.05, 17.894], [1.49, 8.939, 17.08], [9.226, -0.12, 9.621], [7.887, 5.13, 15.645], [4.192, 2.964, 12.128], [2.475, 5.911, 19.94]]}, "run_times": ["melt and quench of 2 cells with the learned potential PET-MAD, 64 runs (164 atoms): 2,319 to 6,924 s each on 4 vCPUs (AMD EPYC, Intel Xeon).", "r²SCAN relaxation, 128 runs (164 atoms): 512 to 8,379 s each on 16 vCPUs (AMD EPYC, Intel Xeon).", "HSE06 single point, 4 runs (164 atoms): 915 to 1,430 s each on 16 vCPUs (Intel Xeon)."]}